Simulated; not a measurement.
{"formula": "Sr2Mn(BO3)2", "space_group": "C2/m", "property": "effective masses", "method": {"name": "r²SCAN+U without spin–orbit coupling or phonons, as the bare bands' conductivity masses, averaged over each edge's carriers at 300 K", "program": "The DFT code and BoltzTraP2 26.3.1"}, "notes": ["A carrier's mass is the harmonic mean over directions.", "The distance to the next band is the least at one k-point, among the states within 0.1 eV of the edge.", "The masses are averaged over magnetic domains.", "The moments are held in their order, which a real crystal may have lost at 300 K. Another order, even of nearly the same energy, can halve or double a heavy mass.", "Values are capped at 50 mₑ. A heavier mass is only rough, and the interpolation's noise can make it far too light.", "These masses can depend strongly on the U, and with the same U two codes differed by a quarter in one of our tests. Real carriers in such a crystal may hop as small polarons, which are left out.", "The remaining notes are on the crystal's structure and ground state.", "In our tests on oxides of divalent Mn or Ni, the gap in r²SCAN with a U was mostly too narrow, by up to 1.8 eV.", "r²SCAN+U can choose the wrong magnetic order, or give one to a crystal that really has none."], "caution": "Some of these results are doubtful; see the notes after them.", "values": {"electron_mass_mₑ": 0.59, "electron_masses_by_direction_mₑ": {"at 6° from the normal to the ab plane": 0.41, "at 6° from a": 0.68, "along b": 0.87}, "electron_density_of_states_mass_mₑ": 0.6, "effective_density_of_conduction_states_at_300_K_per_cm3": 1.2e+19, "distance_to_the_next_conduction_band_of_its_spin_eV": 0.52, "hole_mass_mₑ": "over 50", "hole_masses_by_direction_mₑ": {"along b": "over 50", "at 2° from the normal to the bc plane": "over 50", "at 2° from c": "over 50"}, "hole_density_of_states_mass_mₑ": 27, "effective_density_of_valence_states_at_300_K_per_cm3": 3.5e+21, "distance_to_the_next_valence_band_of_its_spin_eV": 0.47}, "structure": {"cell": {"a": 9.175, "b": 5.186, "c": 6.234, "beta": 118.79}, "sites": [["Sr", "4i", 0.2074, 0, 0.6875], ["Mn", "2a", 0, 0, 0], ["B", "4i", 0.4449, 0, 0.2434], ["O", "4i", 0.2765, 0, 0.1573], ["O", "8j", 0.0322, 0.2708, 0.283]], "relaxed_in": "r²SCAN+U (U = 1.7 eV on Mn)", "starting_structure": "a calculated one from the Open Quantum Materials Database"}, "ground_state": {"method": "r²SCAN+U", "program": "dft", "energy_above_hull_meV_per_atom": 0, "magnetic_order": "antiferromagnetic"}, "notes_on_the_results": {"notes": ["Holes: 62 mₑ along b, 110 at 2° from the normal to the bc plane and 180 at 2° from c, with a harmonic mean of 98. Their density-of-states mass, with all bands and valleys, is 26.9 mₑ. At the edge's own wavevector, the next band of its spin lies 0.54 eV lower. Among the states within 0.1 eV of the edge, that vertical distance falls to about 0.47 eV.", "The magnetic cell is twice as large as the crystal's primitive cell. That folds the bands, so the next band can be the same one, brought from another wavevector."], "on_the_method": {"known_error": "We have no test on magnets or on bands as narrow as its holes', whose masses depend strongly on the functional and the U, and whose real carriers often hop as small polarons."}}, "run_times": {"this_property": ["r²SCAN+U single point with band energies, 5 runs (22 atoms, 144 k-points, spin-polarised): from 33 s (bands at 114 k-points) to 67 s (bands at 320 k-points) on 16 vCPUs (AMD EPYC), summing to 3.9 min.", "BoltzTraP2, band interpolation and Boltzmann transport (22 atoms, 4 bands, 485 irreducible k-points): 9 s on 4 vCPUs (AMD EPYC).", "Together these used 62 vCPU-minutes."]}}